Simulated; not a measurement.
{"formula": "V2(SO4)3", "space_group": "C2/c", "property": "band gap and magnetic moments under pressure", "method": {"name": "r²SCAN+U (U = 1 eV on V), from cells of slightly less and more volume with the shape and atoms relaxed, at 0 K", "program": "dft", "known_error": "In our tests of r²SCAN on nine mostly stiff crystals without moments, the gap's dE/d ln V was on average 1.0 eV from the measured one and its dE/dP 7 meV per GPa, though a soft crystal's error per GPa can be many times that, and those tests say nothing of a magnet's slopes."}, "notes": ["The remaining notes are on the crystal's structure and ground state.", "In our tests on oxides, the gap in r²SCAN with a U missed measured ones by 0.5 eV on average, and was about as often too wide as too narrow.", "r²SCAN+U can choose the wrong magnetic order, or give one to a crystal that really has none."], "caution": "Some of these results are doubtful; see the notes after them.", "structure": {"cell": {"a": 12.728, "b": 7.934, "c": 8.643, "beta": 113.5}, "sites": [["V", "8f", 0.127, 0.2421, 0.0194], ["S", "4e", 0, 0.4408, 0.25], ["S", "8f", 0.1438, 0.135, 0.6644], ["O", "8f", 0.0198, 0.125, 0.6181], ["O", "8f", 0.0681, 0.3335, 0.1861], ["O", "8f", 0.0789, 0.4527, 0.8866], ["O", "8f", 0.1858, 0.0367, 0.1485], ["O", "8f", 0.1787, 0.2616, 0.5795], ["O", "8f", 0.2, 0.1682, 0.8584]], "relaxed_in": "r²SCAN+U (U = 1 eV on V)", "starting_structure": "a calculated one from the Alexandria database"}, "values": {"gap_slope_with_pressure_meV_per_GPa": null, "gap_slope_with_log_volume_eV": null, "least_direct_gap_slope_with_log_volume_eV": null, "log_moment_slope_with_log_volume": 0.21, "hydrostatic_bulk_modulus_GPa": 72.5}, "ground_state": {"method": "r²SCAN+U", "program": "dft", "energy_above_hull_meV_per_atom": 59, "band_gap_eV": 1.28, "magnetic_order": "ferromagnetic"}, "notes_on_the_results": {"notes": ["With 2% less and more volume (steps of 0.02 in ln V), and the shape and atoms relaxed, in the same magnetic order, the pressure changes by +1.50 and −1.40 GPa, which is a bulk modulus of 72.5 GPa. Each 1% of volume changes a by 0.44%, b by 0.57% and c by 0.08%, and the angles too.", "The r²SCAN+U gap changes by +22 meV when squeezed and by −13 meV when stretched. Those make no single slope. The squeezed side alone gives a dE/d ln V of −1.11 eV and the stretched side −0.65, and neither counts as a result.", "The least direct gap changes by +22 meV when squeezed and by −13 meV when stretched. Those make no single slope. The squeezed side alone gives a dE/d ln V of −1.11 eV and the stretched side −0.65, and neither counts as a result.", "The integral of the spin density's size, which is 0.25 μB per atom, changes by −0.40% when squeezed and by +0.44% when stretched, so d ln m/d ln V is 0.21. The net moment doesn't change.", "The remaining notes are on the crystal's structure and ground state.", "The crystal lies 59 meV per atom above another structure of this formula, one from the Materials Project in space group P2_1/c."]}, "run_times": {"this_property": ["r²SCAN+U relaxation in a fixed cell, 7 runs (34 atoms, 96 k-points, spin-polarised): from 74 s to 4.9 min (both of those: 6 steps) on 16 vCPUs, summing to 17 min.", "r²SCAN+U single point with band energies, 3 runs (34 atoms, 96 k-points, spin-polarised): from 21 s to 70 s (both of those: bands at 33 k-points) on 16 vCPUs, summing to 1.9 min.", "Together these used 5.0 vCPU-hours."]}}